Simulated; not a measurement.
{"formula": "Y3Mg3Rh2Ag", "space_group": "P-62m", "property": "relaxed structure and formation energy", "method": {"name": "r²SCAN", "program": "dft", "known_error": "On alloys and other crystals with few anions or none in our tests, it missed measured formation enthalpies by 0.05 eV per atom and volumes by 1.5% on average. Its competing phases and elements may have used any of our builds. Put on one zero, their energies agreed within 0.13 meV per atom in nine of ten, but about one magnetic run in fifty ended in another state."}, "notes": ["A learned potential took the relaxation's first steps, and DFT finished it. No distortion of lower symmetry was looked for, except any that an order of spins or orbitals brings, so the crystal may be unstable against one.", "The hull is built from a list of measured and predicted phases of these elements, in the same method. Most of those were relaxed by a learned potential and then loosely by DFT, which in a few left the potential's cell as it was.", "In our tests the cohesive energies of 22 transition metals missed by 0.4 eV per atom on average, and a compound carries its elements' errors in proportion.", "The states at the Fermi level are averaged over about 0.1 eV.", "The formation energy is relative to hcp Y (ferromagnetic in r²SCAN, unlike the real metal; the moments lower that metal by about 40 meV per Y atom), hcp Mg, fcc Rh and fcc Ag.", "Our list of phases has no other structure of this formula, so none was compared."], "structure": {"cell": {"a": 7.451, "c": 4.009}, "sites": [["Y", "3f", 0.4205, 0, 0], ["Mg", "3g", 0.747, 0, 0.5], ["Rh", "2d", "1/3", "2/3", 0.5], ["Ag", "1a", 0, 0, 0]], "relaxed_in": "r²SCAN", "before_relaxation": {"source": "a calculated one from the Open Quantum Materials Database", "space_group": "P-62m", "cell": {"a": 7.462, "c": 4.026}, "sites": [["Y", "3f", 0.4203, 0, 0], ["Mg", "3g", 0.7461, 0, 0.5], ["Rh", "2d", "1/3", "2/3", 0.5], ["Ag", "1a", 0, 0, 0]]}}, "values": {"formation_energy_eV_per_atom": -0.521, "energy_above_hull_meV_per_atom": 17, "cohesive_energy_eV_per_atom": 3.99, "band_gap_eV": 0.0, "states_at_fermi_level_per_eV_per_atom": 0.65, "unenhanced_sommerfeld_coefficient_mJ_per_K2_per_mol_of_atoms": 1.54, "density_g_per_cm3": 5.63, "volume_Å3_per_atom": 21.42, "magnetic_order": "none", "dimensions_of_bonding": 3, "is_polar": false, "nearest_neighbours_Å": {"Mg–Ag": 2.75, "Mg–Rh": 2.83, "Y–Rh": 3.0}, "neighbours": {"Y": "4 Rh at 3.00 Å, 1 Ag at 3.13 Å and 6 Mg (2 at 3.15 and 4 at 3.39 Å)", "Mg": "2 Ag at 2.75 Å, 2 Rh at 2.83 Å, 6 Y (2 at 3.15 and 4 at 3.39 Å) and 2 Mg at 3.27 Å", "Rh": "3 Mg at 2.83 Å and 6 Y at 3.00 Å", "Ag": "6 Mg at 2.75 Å and 3 Y at 3.13 Å"}, "shortest_distances_of_other_pairs_Å": {"Y–Y": 3.86}, "lowest_mixture_of_other_formulas": [{"formula": "YMgRh", "space_group": "Pnma", "share_of_atoms": 0.667, "formation_energy_eV_per_atom": -0.664, "structure_is_by_analogy": true}, {"formula": "YMgAg", "space_group": "P-62m", "share_of_atoms": 0.333, "formation_energy_eV_per_atom": -0.284, "structure_is_from": "the Materials Project"}], "energy_above_that_mixture_meV_per_atom": 17}, "notes_on_the_results": {"notes": ["No lower state came from starting with parallel or opposed spins."]}, "run_times": {"relaxation_and_ground_state": ["The learned potential PET-MAD, first guess at the structure, which DFT may not use (9 atoms): 12 s on 4 vCPUs (AMD EPYC).", "r²SCAN single point, 11 runs: from 8 s (9 atoms, 225 k-points, light settings) to 36 s (9 atoms, 225 k-points, spin-polarised, light settings) on 4 vCPUs (AMD EPYC), summing to 3.6 min.", "r²SCAN single point, 3 runs (18 atoms, spin-polarised, light settings): from 25 s (180 k-points) to 38 s (162 k-points) on 16 vCPUs (AMD EPYC), summing to 90 s.", "r²SCAN relaxation (9 atoms, 225 k-points, 4 steps): 21 s on 4 vCPUs (AMD EPYC).", "r²SCAN relaxation (9 atoms, 588 k-points, 5 steps): 17 s on 16 vCPUs (AMD EPYC).", "r²SCAN single point with band energies (9 atoms, 270 k-points, bands at 120 k-points): 11 s on 16 vCPUs (AMD EPYC).", "Together these used 48 vCPU-minutes."]}}